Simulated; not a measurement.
{"formula": "Ba2RuIrGe2", "space_group": "P-4m2", "property": "optical response and colour of a metal", "method": {"name": "r²SCAN+rVV10", "program": "dft", "known_error": "In our tests on 21 metals, its reflectance near 633 nm missed the measured one by 4 percentage points in the median, but by 19 to 28 in copper, TiN and AuAl₂, and in an earlier test by 38 in VN."}, "notes": ["The spectrum is that of independent particles, without local fields or spin–orbit coupling. The free electrons' damping isn't calculated, but taken as 0.1 eV. The transitions between bands are smeared by 0.1 eV, and their lifetimes, which would smooth peaks and dips, are left out.", "A reflectance is a flat surface's at normal incidence, and the colour is that of its mirror reflection in daylight. They and ε are means over polarisations. The film is free-standing and has that mean ε, and the sunlight is AM1.5G. The sphere is far smaller than the wavelength, and a value for a range is a mean over photon energy. The dip is the lowest clear local minimum from 390 to 750 nm, and its place is only rough.", "Local fields would change ε most for light polarised perpendicular to its layers.", "The lowest plasmon is taken as the first energy at which ε₁ rises through zero with an ε₂ under 2, or under 5 if that zero is sharp. The strongest peak of energy loss can lie far higher. Over 8 eV ε₁ often grazes zero, so the plasmon can be many eV wide, and another zero could have counted. Its energy hasn't been tested against measurement."], "structure": {"cell": {"a": 4.318, "c": 8.261}, "sites": [["Ba", "2g", 0, 0.5, 0.3093], ["Ru", "1a", 0, 0, 0], ["Ir", "1b", 0.5, 0.5, 0], ["Ge", "2g", 0, 0.5, 0.8527]], "relaxed_in": "r²SCAN+rVV10", "starting_structure": "a calculated one from the Open Quantum Materials Database"}, "values": {"unscreened_plasma_energy_of_free_electrons_eV": 2.67, "least_unscreened_plasma_energy_over_polarisations_eV": 2.54, "polarisation_of_plasmon_and_onset": "none, as they are those of the mean ε", "lowest_plasmon_eV": 11.51, "interband_onset_eV": null, "reflectance_percent": {"450 nm": 40, "550 nm": 36, "633 nm": 37, "650 nm": 39}, "permittivity_at_633_nm": {"ε1": 2.5, "ε2": 10}, "dip_in_reflectance": {"wavelength_nm": 580, "reflectance_percent": 34}, "interband_ε2": {"0.5 eV": 3.6, "0.75 eV": 5.3, "1 eV": 21, "1.25 eV": 24, "1.5 eV": 20, "2 eV": 9.6, "3 eV": 11, "5 eV": 6.5}, "colour_CIELAB": {"L*": 66, "a*": 2, "b*": -4, "C*": 4}, "sunlight_absorbed_by_an_opaque_piece_percent": 55, "daylight_through_a_10_nm_film_percent": 41, "width_of_hyperbolic_range_eV": 0.03, "absorption_of_a_small_sphere_in_water_um2_per_um3": {"400 to 700 nm": 16, "700 to 1350 nm": 6.1}, "mean_interband_ε2_from_800_to_2500_nm": 16}, "ground_state": {"method": "r²SCAN+rVV10", "program": "dft", "energy_above_hull_meV_per_atom": 2, "magnetic_order": "none"}, "notes_on_the_results": {"notes": ["The free electrons' plasma energy is 2.67 eV (2.7 across c and 2.5 along c). The mean ε₁ first rises through zero at 0.59 eV, but with an ε₂ of 5.6 that is too damped to count as a plasmon. The lowest zero that is sharp, or has little loss, is the plasmon at 11.51 eV. By axis, the lowest plasmons are: 0.65 eV across c and none under 8 eV (a zero at 0.50 eV is too damped) along c.", "Up to 8 eV, the mean ε₂ of the transitions between bands has local peaks of 25 at 1.3 eV and 13 at 2.8 eV. It is already over 1 at 0.3 eV, the lowest energy that is looked at, so no onset is given. A clear window, in which it stays under 1 just above the plasmon, is looked for only where the plasmon lies under 5 eV.", "At 633 nm, by axis, ε is 3.0 + 12i across c and 1.6 + 6.0i along c. Depending on the polarisation, it reflects 42% across c and 29% along c, a contrast of 12 points by the unrounded values.", "Between 0.5 and 5 eV, a small sphere of it in water absorbs with its most prominent peak at 0.62 eV, where its cross-section for each volume is 8.3 μm² per μm³ and ε is −2.6 + 5.4i for the polarisation that absorbs most. By 5 eV that cross-section has risen further, to 56. The sphere's plasmon needs ε₁ near −3.5 and a small ε₂.", "From 3.24 eV to 4.84 eV, ε₁ is negative for one polarisation and positive for another, and that is the widest of several such stretches. But to count as hyperbolic it has to be larger in size than ε₂ in both, and no such range is 0.05 eV wide. Within that stretch it comes nearest at 4.08 eV, where ε is −2.9 + 7.4i across c and 4.1 + 6.4i along c."]}, "run_times": {"this_property": ["r²SCAN+rVV10 single point with independent-particle optics (6 atoms, 384 k-points, 192-point k-mesh for the optics, 105 bands, k·p interpolation between the k-points): 72 s on 4 vCPUs (AMD EPYC)."]}}